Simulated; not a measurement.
{"formula": "K2NaBrF2", "space_group": "P4/mmm", "property": "refractive index and optical absorption", "method": {"name": "r²SCAN by independent particles, moved to HSE06's gap, without excitons, local fields, phonons or spin–orbit coupling", "program": "dft", "known_error": "In our tests on 54 crystals with direct gaps over 1.2 eV, it missed the refractive index measured below the gap by 3% on average, while Abbe numbers were about a quarter too high, and absorption near the edge was often only half the measured."}, "notes": ["The onsets rest on HSE06's gap, which is too narrow in such halides, and leave out excitons, which lower a real edge and so take back part of that error. In our tests on five, that gap lay from 1.5 eV under the measured edge of absorption to 0.3 above it.", "The remaining notes are on the crystal's structure and ground state.", "The gap of a halide in r²SCAN is typically 25 to 35% too narrow, by our tests."], "caution": "Some of these results are doubtful; see the notes after them.", "structure": {"cell": {"a": 4.336, "c": 6.77}, "sites": [["K", "2g", 0, 0, 0.2381], ["Na", "1c", 0.5, 0.5, 0], ["Br", "1d", 0.5, 0.5, 0.5], ["F", "2f", 0, 0.5, 0]], "relaxed_in": "r²SCAN", "starting_structure": "a calculated one from the Alexandria database"}, "values": {"refractive_index_at_long_wavelengths": 1.53, "electronic_permittivity": 2.33, "refractive_index_at_589_nm": 1.54, "refractive_index_at_589_nm_by_polarisation": {"across c": 1.54, "along c": 1.55}, "birefringence_at_long_wavelengths": 0.004, "birefringence_at_589_nm": 0.003, "abbe_number": 47, "onset_of_direct_absorption_at_1_per_μm_eV": 6.06, "onset_above_band_gap_eV": 0.07, "onset_of_direct_absorption_at_10_per_μm_eV": 6.73, "direct_absorption_at_589_nm_per_μm": 0, "efficiency_of_an_ideal_solar_cell_0.5_μm_thick_by_direct_absorption_percent": 0.0}, "ground_state": {"method": "r²SCAN", "program": "dft", "energy_above_hull_meV_per_atom": 33, "magnetic_order": "none"}, "notes_on_the_results": {"notes": ["Every transition is moved up by 0.54 eV, which makes the least direct gap 6.04 eV, as in HSE06. The band gap in HSE06 is 5.99 eV, and without phonons nothing is absorbed between the two.", "The transition across r²SCAN's least direct gap, at Γ, is allowed: its Kane energy 2|p|²/m is 4.13 eV, as a mean over polarisations (6.2 across c and 0.00 along c). That is summed over the 2 transitions within about 0.03 eV of the lowest.", "Some polarisation reaches 1 per μm at 6.05 eV, and at 6.37 eV all of them do, a spread of 0.32 eV. By axis, it is first reached at 6.05 eV across c and 6.37 eV along c.", "Up to 13 eV, the mean ε₂, smoothed by 0.1 eV, has peaks of 4.0 at 9.1 eV and 3.6 at 10.5 eV.", "Spin–orbit coupling, which is left out, narrows the least direct gap by 0.17 eV, and may move the onsets by as much."]}, "run_times": {"this_property": ["HSE06 single point with band energies (6 atoms, 75 k-points, bands at 6 k-points): 9 s on 16 vCPUs (Intel Xeon).", "r²SCAN single point with independent-particle optics (6 atoms, 128 k-points, 51 bands, k·p interpolation between the k-points): 26 s on 4 vCPUs (Intel Xeon).", "r²SCAN single point with independent-particle optics (6 atoms, 128 k-points, 1 k-point for the optics, 17 empty bands): 9 s on 4 vCPUs (Intel Xeon).", "Together these used 4.7 vCPU-minutes."]}}